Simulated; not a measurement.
{"formula": "RbBe2P3O10", "space_group": "C2/c", "property": "point defect", "of": {"defect": "Ba on Rb's site"}, "method": {"name": "HSE06 supercell at one k-point, with the atoms held where r²SCAN left them after a search in PBEsol, and corrected for its size", "program": "VASP 6.6.1, with our DFT code for the band gap and the permittivities, and pydefect 0.10.1 for the correction"}, "notes": ["Charges from +1 to −1 were calculated, in a supercell of 128 atoms whose images lie 12.2 Å apart. There, at one mean-value k-point, away from Γ, VASP relaxed eleven defect structures with PBEsol, and then, with r²SCAN, the best at each charge that the defect held. A relaxation stops, often at its first step in the second functional, once it is predicted to gain under 4 meV more in the first or 8 meV in the second, and that gain is counted. One that runs out of steps may have up to 50 meV left. The size correction (after Kumagai and Oba) uses a static permittivity of 4.7 to 6.1 by axis.", "This Ba has its usual valence at a charge of +1, so at −1 the last electrons may be trapped on the host's atoms beside it. Only the nearest neighbours are listed, so longer bonds may be left out.", "The remaining notes are on the crystal's structure and ground state.", "The gap in r²SCAN is typically 20 to 30% too narrow, by our tests."], "caution": "Some of these results are doubtful; see the notes after them.", "values": {"host_band_gap_eV": 7.6, "stable_charges": [1, -1], "transition_levels": [{"charges": "+1/-1", "above_valence_band_eV": 5.56, "below_conduction_band_eV": 2.04}]}, "structure": {"cell": {"a": 12.213, "b": 8.715, "c": 8.956, "beta": 117.4}, "sites": [["Rb", "4e", 0, 0.2001, 0.25], ["Be", "8f", 0.2438, 0.0438, 0.0623], ["P", "4e", 0, 0.6188, 0.25], ["P", "8f", 0.1828, 0.1849, 0.7467], ["O", "8f", 0.0486, 0.2709, 0.6523], ["O", "8f", 0.106, 0.4727, 0.8763], ["O", "8f", 0.1707, 0.0675, 0.8625], ["O", "8f", 0.1955, 0.115, 0.6018], ["O", "8f", 0.2246, 0.1893, 0.1629]], "relaxed_in": "r²SCAN", "starting_structure": "a measured one from the Crystallography Open Database"}, "ground_state": {"method": "r²SCAN", "program": "our DFT code", "energy_above_hull_meV_per_atom": 0, "magnetic_order": "none"}, "notes_on_the_results": {"notes": ["VASP then ran HSE06 on three of the defect's structures and on the perfect cell, with the atoms held. Those are the states that were stable in r²SCAN or might become so, and the hybrid hasn't tested any other charge. The valence-band top is the perfect cell's highest level, moved by r²SCAN's step from its k-point to the true top, and the gap of 7.6 eV is HSE06's by our DFT code.", "As the Fermi level rises through the gap, the defect's charge goes from +1 to −1. (+1/−1) lies 5.56 eV above the valence-band top and 2.04 eV below the conduction-band bottom. It takes more than one electron at once (negative U), and there the charge 0 lies 1.01 eV higher.", "Counting from the valence-band top, the study from r²SCAN's energies, in the same gap, has (+1/−1) at 5.54 eV.", "At a charge of +1, it has 10 O at 2.85 to 3.43 Å, where Rb had 10 O at 2.98 to 3.43 Å. At a charge of −1, it has 7 O at 2.45 to 3.24 Å, where Rb had 10 O at 2.98 to 3.43 Å (of which 3 O are now 3.38 to 3.85 Å away), and lies 0.3 Å off the site, and one O atom has moved 1.4 Å off its site.", "At a charge of −1 the extra electrons spread widely from each of the search's usual starting structures that settled in PBEsol, whose conduction band lies too low. So four distorted starting structures were relaxed again at a k-point where that band lies 0.53 eV higher. The lowest structure that kept those electrons localised was relaxed in r²SCAN at the usual k-point, and kept them there too.", "HSE06 often makes so wide a gap too narrow, by a few tenths of an eV or, in the widest, by over 2 eV, so levels may lie further from one edge or both than is given, and one just inside the true gap may be missed."], "on_the_method": {"known_error": "Twenty donors' levels were 0.13 eV from measured ones on average, but the eight deeper than 0.1 eV were 0.3 off and the worst 1.2."}}, "run_times": {"this_property": ["Our DFT code, r²SCAN single point (32 atoms, 3×3×3 k-mesh): 12 s on 4 vCPUs (AMD EPYC).", "Our DFT code, HSE06 single point with band energies (32 atoms, 16 k-points, bands at 1 k-point): 68 s on 16 vCPUs (AMD EPYC).", "Our DFT code, r²SCAN single point with band energies (32 atoms, 48 k-points, bands at 4 k-points): 10 s on 16 vCPUs (AMD EPYC).", "Our DFT code, r²SCAN DFPT Γ-point phonons, permittivity and Born charges with their ground state (32 atoms, 3×3×3 k-mesh, further k-points of its own for the field's response): 52 s on 16 vCPUs (AMD EPYC).", "pydefect, finite-size charge corrections, 13 runs: 2 to 4 s each on 4 vCPUs, summing to 30 s.", "Its runs, timed or not, include those on the perfect crystal, and the semilocal search for the defect's structures."]}}